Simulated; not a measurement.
{"formula": "CuO", "space_group": "C2/c", "property": "the electronic and static permittivities, Born charges and optical vibrations at Γ", "method": {"name": "the dielectric response, starting from the crystal as relaxed in r²SCAN+U (U = 3 eV on Cu)", "program": "our DFT code", "run_in": "r²SCAN+U, with HSE06's ε∞", "as_run": ["Our DFT code calculated the vibrations at Γ and the Born charges in r²SCAN+U, from the forces and the Berry phases with atoms moved, for the relaxed crystal, in its magnetic order. Perturbation theory here doesn't take that functional with spin, so the electronic permittivity is HSE06's, on the same structure. In our tests HSE06's electronic permittivity was 5% below the measured one in MnO, and 7 to 25% below PBEsol+U's in four oxides."], "by_quantity": ["birefringence: HSE06, on the structure from r²SCAN+U, of the electrons alone, at long wavelengths; in size", "electronic permittivity: HSE06, on the structure from r²SCAN+U", "refractive index: HSE06, on the structure from r²SCAN+U, of the electrons alone, at long wavelengths"], "in_general": "Perturbation theory gives the electronic permittivity and, except in most magnets, the Born charges. Where it can't take the ground state's functional, another stands in. Harmonic vibrations give the ions' part. Against measurements, r²SCAN's electronic permittivity was typically 5% off (HSE06's 2%), at worst 31% high or 66% low, and the top frequency 3%. Across 120 crystals, r²SCAN's static permittivity was typically 4% off below 20, and 21% above. Our DFT code gives the electrons' response and force constants. A repeat uses VASP. Our own scripts take slopes where runs give only forces or Berry phases, impose symmetry and sum rules, find the modes, and apply Gonze and Lee's formulas."}, "notes": ["Our DFT code calculated the vibrations at Γ and the Born charges in r²SCAN+U, from the forces and the Berry phases with atoms moved, for the relaxed crystal, in its magnetic order. Perturbation theory here doesn't take that functional with spin, so the electronic permittivity is HSE06's, on the same structure. In our tests HSE06's electronic permittivity was 5% below the measured one in MnO, and 7 to 25% below PBEsol+U's in four oxides."], "structure": {"cell": {"a": 4.477, "b": 3.672, "c": 5.174, "beta": 93.75}, "sites": [["Cu", "4c", 0.25, 0.25, 0], ["O", "4e", 0, 0.0275, 0.25]], "relaxed_in": "r²SCAN+U (U = 3 eV on Cu)", "starting_structure": "a measured one from the Crystallography Open Database"}, "values": {"electronic_permittivity": "5.2 (in HSE06, on the structure from r²SCAN+U)", "static_permittivity": 7.7, "refractive_index": "2.281 (in HSE06, on the structure from r²SCAN+U)", "birefringence": "0.234 (in HSE06, on the structure from r²SCAN+U)", "lowest_optical_vibration_at_Γ_in_cm⁻¹": "165 (in r²SCAN+U)", "highest_vibration_at_Γ_without_the_longitudinal_shift_in_cm⁻¹": "648 (in r²SCAN+U)", "highest_vibration_at_Γ_with_the_longitudinal_shift_in_cm⁻¹": 667}, "notes_on_the_results": {"notes": ["Electronic permittivity ε∞, with the ions held: 4.69 along b, and from 5.16 to 5.76 in the plane of a and c, with a mean of 5.20. Well below the gap and above the vibrations, the mean gives a refractive index of 2.281, and the birefringence is 0.234.", "Born charges in e, as means over directions: Cu +1.86 (principal values +0.81, +2.15 and +2.61), O −1.86 (principal values −2.16, −1.80 and −1.61).", "Static permittivity, with the ions free and the cell held: 7.18 along b, and from 7.44 to 8.61 in the plane of a and c, with a mean of 7.74. Of the 2.54 that the ions add to the mean, 0.92 comes from the vibration at 547 cm⁻¹ (kinetic energy 80% O and 20% Cu), 0.79 from that at 457 cm⁻¹ (72% O and 28% Cu) and 0.78 from that at 520 cm⁻¹ (76% O and 24% Cu). The polar vibrations' mean frequency, weighted by what each adds and taken over inverse squares, is 506 cm⁻¹. That leaves out those under 457 cm⁻¹, which together add only 0.05.", "Optical vibrations at Γ, without the longitudinal shift, in cm⁻¹: 165*, 170*, 293, 324*, 341, 457*, 520*, 547*, 648. Those marked * are infrared-active. The lowest one's kinetic energy is 96% Cu, and the highest one's 100% O. With the field that a long polar wave brings, the highest frequency in any direction is 667 cm⁻¹, and that vibration's kinetic energy is 80% O and 20% Cu.", "For comparison, the crystal was relaxed again and calculated wholly in PBEsol, with a U of 7 eV on Cu. Its volume there is 1.8% smaller. That gives a mean electronic permittivity of 8.16 and a static one of 10.9, with the lowest vibration at 149 cm⁻¹."]}, "run_times": {"this_calculation": ["Our DFT code, r²SCAN+U finite-difference Γ-point phonons with their ground state (8 atoms, 252 k-points, spin-polarised): 4.2 min on 16 vCPUs (AMD EPYC).", "Our DFT code, r²SCAN+U single point with Berry-phase polarisation, 7 runs (8 atoms, 630 k-points, spin-polarised): 42 s to 2.3 min each on 16 vCPUs, summing to 11 min.", "Our DFT code, HSE06 single point (8 atoms, 90 k-points, spin-polarised): 93 s on 16 vCPUs (AMD EPYC).", "Our DFT code, HSE06 DFPT permittivity and Born charges with their ground state (8 atoms, 90 k-points, spin-polarised): 11 min on 16 vCPUs (Intel Xeon).", "Our DFT code, PBEsol+U single point, 6 runs (8 atoms, spin-polarised): from 4 s (120 k-points) to 11 s (480 k-points) on 4 vCPUs (AMD EPYC), summing to 39 s.", "Our DFT code, PBEsol+U search for the lowest filling of the orbitals, 2 runs (8 atoms, 36 k-points, spin-polarised, light settings): 3 s each on 4 vCPUs (AMD EPYC).", "Our DFT code, PBEsol+U relaxation (8 atoms, 210 k-points, spin-polarised, 7 steps): 11 s on 16 vCPUs (Intel Xeon).", "Our DFT code, PBEsol+U single point with band energies (8 atoms, 432 k-points, bands at 402 k-points, spin-polarised): 12 s on 16 vCPUs (Intel Xeon).", "Our DFT code, PBEsol+U single point with band energies, 2 runs (8 atoms, 432 k-points, spin-polarised): 9 s (bands at 10 k-points) and 10 s (bands at 35 k-points) on 4 vCPUs (AMD EPYC).", "Our DFT code, PBEsol+U DFPT Γ-point phonons, permittivity and Born charges with their ground state (8 atoms, 252 k-points, 384-point k-mesh for the field's response in a reduced basis, 1,536-point k-mesh for the sum of the electric susceptibility, spin-polarised): 3.1 min on 16 vCPUs (AMD EPYC).", "Together these used 8.3 vCPU-hours."]}}